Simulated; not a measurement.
{"material": "amorphous SiO₂/largely crystalline HfO₂ with an oxide layer of 50% Ca and 50% Mg, at 10.9×10¹⁴ cations/cm²", "family": "thinner and thicker dipole layers between amorphous silica and largely crystalline hafnia", "design": {"dopant": "Ca", "codopant": "Mg", "share": 50, "cations": 12}, "added_cations_1e14_per_cm2": {"Ca": 5.44, "Mg": 5.44}, "method": "Learned potentials made this structure. NEP89 quenched the two films, and PET-MAD relaxed them, and then, with every mass set to 25 u, melted the middle of the stack at 5000 K, held it at 3200 K for 4.5 ps, cooled it to 1400 K in 9 ps and then to 100 K, and relaxed it. r²SCAN at 500 eV (PAW, Γ point, dipole correction) then relaxed it for up to 12 steps, towards 0.12 eV/Å. Atoms tagged 0 stayed where the potentials put them, and those tagged 2 moved as one body. The undoped stacks' and crystalline oxides' values were calculated beforehand in the DFT code, with the same PAW files. A threshold shift is the vacuum step of a blank, which is the same stack with a layer of HfO₂, less this stack's. The blank's layer has as many cations as this one. What HSE06 adds to the blank is taken from a blank with eight. No cell was tested for whether bonds still join the silica to the hafnia.", "check_against_measurements": "At this dose the method failed its check. With La, Al and Y, mean shifts from the blank were 0.37 V off, where predicting no shift gives 0.29, though the three came out in the measured order. From the stack with no layer, which wasn't the check's zero, they were 0.20 V off. The measured values were interpolated or scaled from other doses, and the other elements and quantities are unchecked at this one. No measured shift was compared for Ca. Measured with Mg alone, in other stacks: −0.2 V (Ritzenthaler et al., ICICDT 2015) and −0.5 V (Sato et al., VLSI Symposium 2008), both at unknown doses.", "limits": "There is no silicon channel, gate metal or fixed charge, and the layer was put at the interface by hand. The potentials have no explicit long-range electrostatics. PET-MAD's energies favour large dipoles more than r²SCAN's do, so it probably exaggerates differences between layers. The slab's free faces can set its gap. The melt's height is fixed by an assumed volume for each oxide, which the added thickness mostly repeats.", "note": "This is one small glass. Its step scatters from glass to glass by 0.6 to 1.2 V, depending on the layer, so only the mean of many is a prediction. A state's shares are as the DFT code divides it among the atoms, and another division would give other shares.", "zero_of_the_shifts": "The blank only adds HfO₂ to HfO₂, which should shift nothing, yet its vacuum step lies 0.41 ± 0.05 V from that of the stack with no layer, for an unknown cause. So the zero of these shifts is unsure by about that much, and those from the blank were mostly more negative than the measured ones.", "threshold_shift_of_all_cells_V": {"mean": -1.0, "standard_error": 0.08, "cells": 127, "mean_from_the_stack_with_no_layer": -0.579}, "r2SCAN": {"vacuum_step_hafnia_less_silica_eV": -0.414, "slab_gap_eV": 3.756, "highest_filled_state_shares": {"Si": 0.0, "O": 0.93, "Hf": 0.02, "Ca": 0.02, "Mg": 0.03}, "lowest_empty_state_shares": {"Si": 0.27, "O": 0.62, "Hf": 0.02, "Ca": 0.06, "Mg": 0.03}, "threshold_shift_V": -1.732, "largest_force_left_eV_per_angstrom": 0.519, "dopants": {"Ca": {"effective_coordination_number": 5.25, "oxygen_bond_angstrom": 2.356, "share_of_its_oxygens_on_Si": 0.46, "share_of_its_oxygens_on_Hf": 0.58}, "Mg": {"effective_coordination_number": 4.61, "oxygen_bond_angstrom": 2.036, "share_of_its_oxygens_on_Si": 0.42, "share_of_its_oxygens_on_Hf": 0.65}}, "Si_O_Si_bridges": 41, "oxygens_on_one_Si": 13, "O_O_bonds": 0}, "structure_from_the_learned_potentials": {"cell_angstrom": [10.5, 10.5, 29.0], "elements": "Si O O Si O O Si O O O O O O O O O O O Si Si O Si O O O O Si Si O O Si O O Si Si O Si O Si Si O O O O Si Si O O O O O O O Si Si O O O Si Si Si O O Si O O O Si O O O Si O Hf Hf O Hf O O O Hf O O Hf O O O O O O Hf Hf Hf O O O O Hf O Hf Hf O O Hf Hf O O Hf O Hf Hf O Hf O Hf O Hf O O O O O Hf O O Hf O O O Hf O O O O O O O O O O O Hf O Hf O O O Ca Ca O O O Mg Mg Ca Mg Mg O O Ca O O O Ca Ca O Mg Mg", "tags": "110110010111001001101111011001000100010100000111100100100011011010001010111222122112212221121211222211121221122221121111221122121121211221221112111111111111111111111111", "positions_angstrom": [[2.317, 8.958, 13.0], [3.369, 6.688, 9.773], [6.627, 9.704, 5.363], [8.952, 3.47, 11.09], [9.403, 7.021, 12.049], [6.718, 4.893, 7.556], [4.509, 2.993, 8.27], [5.836, 3.023, 9.196], [7.6, 8.615, 7.654], [7.588, 7.816, 13.401], [1.519, 6.042, 11.7], [6.583, 9.998, 10.007], [5.556, 5.339, 5.219], [1.045, 4.351, 5.88], [3.79, 9.969, 9.925], [8.348, 3.036, 8.22], [1.243, 9.675, 5.494], [7.73, 4.288, 10.234], [10.486, 6.182, 11.16], [0.204, 8.68, 6.27], [3.231, 7.843, 12.196], [5.81, 0.047, 11.357], [2.502, 10.388, 12.126], [7.294, 7.55, 10.473], [4.457, 6.346, 7.339], [5.726, 9.711, 12.679], [3.112, 6.454, 11.37], [7.862, 9.688, 6.439], [9.864, 2.401, 6.183], [10.444, 6.896, 9.694], [4.021, 10.445, 8.379], [7.293, 3.114, 5.771], [2.915, 6.08, 5.246], [0.945, 2.503, 9.785], [3.371, 5.82, 8.402], [4.822, 3.277, 6.69], [7.117, 3.914, 8.8], [8.261, 2.821, 12.359], [1.555, 5.878, 6.136], [3.563, 4.118, 15.132], [3.652, 4.265, 8.819], [3.831, 10.454, 5.259], [1.917, 5.953, 7.717], [3.85, 1.557, 8.469], [6.113, 4.17, 6.218], [2.239, 10.269, 10.52], [3.937, 5.196, 11.917], [6.984, 5.606, 12.424], [5.364, 1.534, 11.488], [1.891, 1.73, 6.112], [5.171, 9.845, 7.398], [1.483, 0.947, 9.76], [8.015, 0.734, 6.928], [0.844, 2.901, 6.616], [7.696, 6.971, 12.022], [9.223, 9.119, 5.761], [2.683, 10.059, 7.544], [0.941, 3.118, 8.23], [0.042, 8.501, 9.397], [7.601, 8.804, 9.419], [2.395, 0.167, 6.057], [1.838, 3.246, 10.841], [3.073, 9.182, 14.406], [8.362, 2.306, 6.749], [1.295, 8.971, 10.306], [4.749, 7.971, 5.34], [0.517, 7.113, 5.878], [4.431, 6.442, 5.725], [9.132, 9.22, 9.777], [0.293, 8.938, 7.877], [9.874, 2.387, 10.288], [5.069, 9.499, 5.798], [7.814, 8.9, 16.424], [6.619, 2.247, 19.33], [0.985, 5.9, 15.988], [3.678, 9.227, 21.961], [4.796, 7.479, 22.25], [6.161, 0.476, 23.722], [2.097, 4.328, 19.449], [3.677, 5.733, 21.962], [4.793, 0.478, 22.247], [0.348, 4.206, 15.387], [8.545, 10.058, 14.068], [7.459, 9.222, 23.351], [3.678, 2.23, 21.96], [10.106, 7.461, 20.171], [8.929, 5.725, 21.962], [6.205, 2.222, 21.764], [8.603, 0.472, 23.773], [5.078, 2.25, 17.948], [8.783, 7.454, 17.289], [2.21, 9.226, 23.355], [0.689, 5.763, 19.687], [3.354, 3.98, 23.774], [2.861, 3.783, 16.61], [5.041, 3.901, 20.09], [8.603, 3.97, 23.772], [4.793, 3.981, 22.248], [8.608, 7.474, 23.779], [7.456, 2.221, 23.348], [3.819, 0.484, 18.107], [5.582, 7.758, 15.179], [4.999, 9.201, 18.065], [2.208, 2.228, 23.35], [3.642, 7.638, 18.42], [0.912, 3.978, 23.724], [8.93, 9.222, 21.961], [0.759, 9.084, 19.582], [2.459, 9.551, 18.587], [10.047, 7.474, 22.253], [10.043, 3.973, 22.249], [0.959, 9.217, 21.771], [7.458, 5.723, 23.351], [0.074, 0.495, 20.025], [6.33, 9.295, 19.614], [3.36, 7.48, 23.781], [0.825, 2.399, 19.6], [7.391, 7.468, 19.02], [4.644, 5.737, 18.26], [5.046, 0.459, 20.049], [6.206, 9.22, 21.767], [6.166, 7.474, 23.724], [3.726, 3.811, 18.518], [0.143, 0.942, 15.633], [6.162, 3.977, 23.722], [2.208, 5.729, 23.354], [0.003, 5.844, 17.791], [0.955, 2.222, 21.766], [7.466, 4.18, 19.322], [6.741, 9.387, 14.667], [6.206, 5.724, 21.766], [2.099, 7.265, 19.602], [0.956, 5.722, 21.768], [10.164, 4.023, 20.18], [10.408, 2.619, 17.891], [3.354, 0.48, 23.772], [8.928, 2.221, 21.958], [2.68, 1.948, 18.959], [0.916, 7.473, 23.729], [0.912, 0.478, 23.723], [7.526, 0.375, 19.259], [6.273, 5.775, 19.588], [2.574, 7.352, 16.727], [10.044, 0.472, 22.249], [9.986, 4.683, 11.322], [5.955, 0.678, 15.218], [10.154, 7.303, 15.519], [1.358, 9.588, 16.044], [9.027, 0.542, 17.321], [5.196, 3.982, 15.267], [2.929, 5.609, 14.784], [10.216, 9.001, 17.896], [9.516, 8.324, 13.813], [2.383, 4.068, 12.422], [6.718, 5.912, 14.842], [8.805, 4.041, 17.698], [1.086, 2.547, 16.235], [7.964, 5.704, 16.777], [0.798, 8.732, 13.31], [5.906, 3.758, 11.809], [3.029, 3.059, 14.004], [5.009, 7.527, 20.138], [7.597, 2.406, 17.441], [9.531, 1.396, 13.769], [3.953, 0.828, 14.169], [3.065, 0.737, 16.347], [6.081, 2.359, 16.193], [3.742, 7.442, 15.09]]}, "structure_after_r2SCAN": {"cell_angstrom": [10.5, 10.5, 29.0], "elements": "Si O O Si O O Si O O O O O O O O O O O Si Si O Si O O O O Si Si O O Si O O Si Si O Si O Si Si O O O O Si Si O O O O O O O Si Si O O O Si Si Si O O Si O O O Si O O O Si O Hf Hf O Hf O O O Hf O O Hf O O O O O O Hf Hf Hf O O O O Hf O Hf Hf O O Hf Hf O O Hf O Hf Hf O Hf O Hf O Hf O O O O O Hf O O Hf O O O Hf O O O O O O O O O O O Hf O Hf O O O Ca Ca O O O Mg Mg Ca Mg Mg O O Ca O O O Ca Ca O Mg Mg", "tags": "110110010111001001101111011001000100010100000111100100100011011010001010111222122112212221121211222211121221122221121111221122121121211221221112111111111111111111111111", "positions_angstrom": [[2.584, 9.095, 12.852], [3.361, 6.848, 9.639], [6.627, 9.704, 5.363], [8.907, 3.624, 11.112], [9.524, 7.238, 11.935], [6.718, 4.893, 7.556], [4.509, 2.993, 8.27], [5.859, 2.984, 9.142], [7.6, 8.615, 7.654], [7.751, 8.022, 13.329], [1.569, 6.218, 11.582], [6.649, 10.114, 9.885], [5.556, 5.339, 5.219], [1.045, 4.351, 5.88], [3.724, 9.967, 9.886], [8.348, 3.036, 8.22], [1.243, 9.675, 5.494], [7.692, 4.361, 10.22], [10.53, 6.286, 11.075], [0.204, 8.68, 6.27], [3.437, 7.943, 12.043], [6.06, 0.189, 11.294], [2.441, 10.515, 12.002], [7.324, 7.655, 10.433], [4.457, 6.346, 7.339], [5.979, 9.837, 12.59], [3.177, 6.555, 11.222], [7.862, 9.688, 6.439], [9.864, 2.401, 6.183], [10.424, 6.92, 9.578], [4.021, 10.445, 8.379], [7.293, 3.114, 5.771], [2.915, 6.08, 5.246], [0.905, 2.572, 9.806], [3.371, 5.82, 8.402], [4.822, 3.277, 6.69], [7.117, 3.914, 8.8], [8.26, 2.999, 12.413], [1.555, 5.878, 6.136], [4.149, 4.425, 14.571], [3.652, 4.265, 8.819], [3.831, 10.454, 5.259], [1.917, 5.953, 7.717], [3.85, 1.557, 8.469], [6.113, 4.17, 6.218], [2.184, 10.325, 10.414], [3.972, 5.254, 11.606], [7.15, 5.778, 12.404], [5.522, 1.639, 11.442], [1.891, 1.73, 6.112], [5.171, 9.845, 7.398], [1.381, 0.993, 9.701], [8.015, 0.734, 6.928], [0.844, 2.901, 6.616], [7.806, 7.147, 11.973], [9.223, 9.119, 5.761], [2.683, 10.059, 7.544], [0.941, 3.118, 8.23], [0.025, 8.529, 9.379], [7.632, 8.867, 9.365], [2.395, 0.167, 6.057], [1.774, 3.278, 10.907], [3.554, 9.476, 14.06], [8.362, 2.306, 6.749], [1.253, 9.003, 10.312], [4.749, 7.971, 5.34], [0.517, 7.113, 5.878], [4.431, 6.442, 5.725], [9.149, 9.308, 9.751], [0.293, 8.938, 7.877], [9.835, 2.483, 10.363], [5.069, 9.499, 5.798], [8.255, 9.17, 16.247], [7.156, 2.596, 18.723], [1.411, 6.222, 15.212], [4.234, 9.628, 21.128], [5.351, 7.88, 21.417], [6.716, 0.877, 22.89], [2.764, 4.635, 18.835], [4.232, 6.133, 21.129], [5.349, 0.878, 21.415], [1.226, 4.514, 14.224], [8.794, 10.272, 13.785], [8.015, 9.622, 22.518], [4.234, 2.63, 21.127], [10.725, 7.815, 19.232], [9.484, 6.126, 21.129], [6.76, 2.622, 20.931], [9.159, 0.872, 22.94], [5.685, 2.672, 17.225], [9.431, 7.825, 17.087], [2.766, 9.627, 22.522], [1.449, 6.133, 18.887], [3.91, 4.38, 22.941], [3.373, 4.165, 15.988], [5.635, 4.323, 19.323], [9.159, 4.371, 22.939], [5.349, 4.381, 21.415], [9.164, 7.874, 22.946], [8.011, 2.622, 22.516], [4.477, 0.916, 17.224], [5.867, 7.984, 15.163], [5.613, 9.642, 17.268], [2.764, 2.629, 22.517], [4.349, 7.987, 17.509], [1.468, 4.379, 22.891], [9.486, 9.622, 21.128], [1.495, 9.461, 18.8], [3.098, 9.926, 17.676], [10.603, 7.874, 21.42], [10.599, 4.374, 21.416], [1.515, 9.617, 20.938], [8.014, 6.123, 22.518], [0.721, 0.865, 19.18], [6.926, 9.689, 18.826], [3.915, 7.881, 22.948], [1.52, 2.768, 18.82], [8.06, 7.948, 18.69], [5.28, 6.063, 17.41], [5.615, 0.881, 19.251], [6.762, 9.62, 20.934], [6.722, 7.874, 22.891], [4.347, 4.178, 17.794], [0.602, 1.263, 14.892], [6.718, 4.377, 22.889], [2.763, 6.129, 22.521], [0.626, 5.936, 17.05], [1.51, 2.622, 20.933], [8.072, 4.394, 18.95], [7.054, 9.623, 14.632], [6.762, 6.124, 20.933], [2.787, 7.662, 18.767], [1.512, 6.123, 20.935], [10.764, 4.414, 19.317], [11.104, 2.953, 17.108], [3.91, 0.88, 22.94], [9.483, 2.621, 21.125], [3.357, 2.283, 18.247], [1.472, 7.873, 22.896], [1.468, 0.879, 22.891], [8.143, 0.782, 18.626], [6.986, 6.101, 18.714], [2.903, 7.534, 16.019], [10.6, 0.873, 21.416], [9.969, 4.825, 11.276], [6.195, 0.901, 15.052], [10.152, 7.276, 15.119], [1.87, 10.014, 15.55], [9.681, 1.022, 16.786], [5.79, 4.296, 14.678], [3.544, 5.871, 14.126], [10.859, 9.39, 17.159], [9.736, 8.514, 13.629], [2.264, 4.285, 12.483], [7.186, 6.215, 14.858], [9.51, 4.33, 17.508], [1.751, 2.779, 15.431], [8.266, 6.072, 16.958], [1.191, 8.623, 13.447], [5.854, 3.964, 12.055], [3.723, 3.288, 13.491], [5.549, 7.912, 19.256], [8.251, 2.84, 16.831], [9.902, 1.48, 13.13], [4.37, 1.09, 13.649], [3.348, 1.32, 15.666], [6.765, 2.724, 15.579], [4.191, 7.65, 14.459]]}, "run_times": ["melt and quench of 2 cells with the learned potential PET-MAD, 64 runs (168 atoms): 3,122 to 6,261 s each on 4 vCPUs (AMD EPYC, Intel Xeon).", "r²SCAN relaxation, 127 runs (168 atoms): 114 to 1,164 s each on 16 vCPUs (AMD EPYC, Intel Xeon).", "HSE06 single point, 4 runs (168 atoms): 612 to 856 s each on 16 vCPUs (AMD EPYC, Intel Xeon)."]}